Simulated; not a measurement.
{"formula": "Mg2FeSbO6", "space_group": "R3", "property": "band gap", "method": {"name": "HSE06, without phonons or spin–orbit coupling, but for the values that name the coupling", "program": "dft", "known_error": "In our tests on 44 magnetic insulators of 3d metals, HSE06 missed the measured gap, mostly an edge of absorption, by 0.7 eV on average, and was usually too wide."}, "notes": ["Whether the gap is direct is judged in the zone of the magnetic cell, which is twice as large as the crystal's primitive cell and folds its bands.", "Excitations within a partly filled d shell can absorb light far below this gap.", "That is with the moments along c, and is only an estimate, since a magnet's band edges may be other states in the two methods.", "The remaining notes are on the crystal's structure and ground state.", "r²SCAN+U can choose the wrong magnetic order, or give one to a crystal that really has none."], "structure": {"cell": {"a": 5.149, "c": 13.812}, "sites": [["Mg", "3a", 0, 0, 0], ["Mg", "3a", 0, 0, 0.4956], ["Fe", "3a", 0, 0, 0.2104], ["Sb", "3a", 0, 0, 0.7038], ["O", "9b", 0.0385, 0.3514, 0.7719], ["O", "9b", 0.042, 0.6814, 0.2741]], "relaxed_in": "r²SCAN+U (U = 2.5 eV on Fe)", "starting_structure": "a calculated one from the Alexandria database"}, "values": {"band_gap_eV": 3.84, "gap_type": "indirect", "least_direct_gap_eV": 3.96, "band_gap_with_spin_orbit_eV": 3.83, "sizes_of_the_largest_moments_within_atomic_spheres_μB": {"Fe": 4.03, "O": 0.12}}, "ground_state": {"method": "r²SCAN+U", "program": "dft", "energy_above_hull_meV_per_atom": 16, "band_gap_eV": 2.82, "band_gap_with_spin_orbit_eV": 2.82, "magnetic_order": "antiferromagnetic"}, "notes_on_the_results": {"notes": ["The gap with spin–orbit coupling is HSE06's, less the 0.01 eV that the coupling takes from the gap in r²SCAN+U on this structure."]}, "run_times": {"this_property": ["HSE06 single point (20 atoms, 32 k-points, spin-polarised): 3.1 min on 16 vCPUs (Intel Xeon)."]}}